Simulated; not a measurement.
{"formula": "Hf2Pt9Sb", "space_group": "P4/mmm", "property": "relaxed structure and formation energy", "method": {"name": "r²SCAN", "program": "our DFT code", "known_error": "On alloys and other crystals with few anions or none in our tests, it missed measured formation enthalpies by 0.05 eV per atom and volumes by 1.5% on average. Its competing phases and elements may have used any of our builds. Put on one zero, their energies agreed within 0.13 meV per atom in nine of ten, but about one magnetic run in fifty ended in another state."}, "notes": ["A learned potential took the relaxation's first steps, and DFT finished it. No distortion of lower symmetry was looked for, except any that an order of spins or orbitals brings, so the crystal may be unstable against one.", "The values with spin–orbit coupling rest on a further run, with no atom moved. All the others leave it out. In our tests on six compounds, our DFT code and VASP differed by 0.01 eV per atom on average in the coupling's effect on the formation energy.", "The hull is built from a list of measured and predicted phases of these elements, in the same method. Most of those were relaxed by a learned potential and then loosely by DFT, which in a few left the potential's cell as it was.", "In our tests the cohesive energies of 22 transition metals missed by 0.4 eV per atom on average, and a compound carries its elements' errors in proportion.", "The states at the Fermi level are averaged over about 0.1 eV.", "A label such as Pt1 counts that element's sites, in the structure's order.", "The formation energy is relative to hcp Hf, fcc Pt and rhombohedral Sb.", "Our list of phases has no other structure of this formula, so none was compared."], "structure": {"cell": {"a": 4.015, "c": 12.131}, "sites": [["Hf", "2g", 0, 0, 0.3353], ["Pt", "1c", 0.5, 0.5, 0], ["Pt", "2e", 0, 0.5, 0.5], ["Pt", "2h", 0.5, 0.5, 0.3354], ["Pt", "4i", 0, 0.5, 0.1735], ["Sb", "1a", 0, 0, 0]], "relaxed_in": "r²SCAN", "before_relaxation": {"source": "a calculated one from the Alexandria database", "space_group": "P4/mmm", "cell": {"a": 4.047, "c": 12.197}, "sites": [["Hf", "2g", 0, 0, 0.3354], ["Pt", "1c", 0.5, 0.5, 0], ["Pt", "2e", 0, 0.5, 0.5], ["Pt", "2h", 0.5, 0.5, 0.3353], ["Pt", "4i", 0, 0.5, 0.174], ["Sb", "1a", 0, 0, 0]]}}, "values": {"formation_energy_eV_per_atom": -0.813, "energy_above_hull_meV_per_atom": 45, "cohesive_energy_eV_per_atom": 6.35, "band_gap_eV": 0.0, "states_at_fermi_level_per_eV_per_atom": 0.28, "unenhanced_sommerfeld_coefficient_mJ_per_K2_per_mol_of_atoms": 0.67, "density_g_per_cm3": 18.97, "volume_Å3_per_atom": 16.3, "magnetic_order": "none", "formation_energy_with_spin_orbit_eV_per_atom": -0.78, "band_gap_with_spin_orbit_eV": 0.0, "states_at_fermi_level_with_spin_orbit_per_eV_per_atom": 0.3, "dimensions_of_bonding": 3, "is_polar": false, "nearest_neighbours_Å": {"Hf–Pt": 2.81, "Pt–Pt": 2.81, "Pt–Sb": 2.84}, "neighbours": {"Hf": "12 Pt (4 at 2.81, 4 at 2.83 and 4 at 2.84 Å) [cuboctahedron]", "Pt1": "4 Sb at 2.84 Å and 8 Pt at 2.91 Å [cuboctahedron]", "Pt2": "8 Pt (4 at 2.83 and 4 at 2.84 Å) and 4 Hf at 2.83 Å [cuboctahedron]", "Pt3": "8 Pt (4 at 2.81 and 4 at 2.83 Å) and 4 Hf at 2.84 Å [cuboctahedron]", "Pt4": "2 Hf at 2.81 Å, 8 Pt (2 at 2.81, 4 at 2.84 and 2 at 2.91 Å) and 2 Sb at 2.91 Å [cuboctahedron]", "Sb": "12 Pt (4 at 2.84 and 8 at 2.91 Å) [cuboctahedron]"}, "shortest_distances_of_other_pairs_Å": {"Hf–Hf": 4.0}, "lowest_mixture_of_other_formulas": [{"formula": "HfPt3", "space_group": "P6_3/mmc", "share_of_atoms": 0.633, "formation_energy_eV_per_atom": -1.15, "structure_is_from": "the Materials Project"}, {"formula": "Pt5Sb2", "space_group": "Cmcm", "share_of_atoms": 0.292, "formation_energy_eV_per_atom": -0.302, "structure_is_by_analogy": true}, {"formula": "HfPt8", "space_group": "I4/mmm", "share_of_atoms": 0.075, "formation_energy_eV_per_atom": -0.561, "structure_is_by_analogy": true}], "energy_above_that_mixture_meV_per_atom": 45}, "notes_on_the_results": {"notes": ["No lower state came from starting with parallel spins."]}, "run_times": {"relaxation_and_ground_state": ["The learned potential PET-MAD, first guess at the structure, which DFT may not use (12 atoms): 13 s on 4 vCPUs (AMD EPYC).", "Our DFT code, r²SCAN single point, 5 runs (12 atoms): from 14 s (144 k-points, light settings) to 36 s (432 k-points) on 4 vCPUs (Intel Xeon), summing to 2.2 min.", "Our DFT code, r²SCAN relaxation (12 atoms, 243 k-points, 5 steps): 10 s on 16 vCPUs (Intel Xeon).", "Our DFT code, r²SCAN single point with band energies (12 atoms, 256 k-points, bands at 115 k-points): 7 s on 16 vCPUs (AMD EPYC).", "Our DFT code, r²SCAN single point with density of states (12 atoms, 147 k-points, 1,176-point k-mesh for the density of states): 7 s on 16 vCPUs (AMD EPYC).", "Our DFT code, r²SCAN+SOC single point with density of states (12 atoms, 147 k-points, 1,176-point k-mesh for the density of states): 64 s on 16 vCPUs (Intel Xeon).", "Together these used 33 vCPU-minutes."]}}